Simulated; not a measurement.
{"formula": "Zr4Nb2C3Bi3", "space_group": "C2/c", "property": "plasma frequency and Fermi velocity", "method": {"name": "r²SCAN", "program": "The DFT code and BoltzTraP2 26.3.1", "known_error": "In our tests on 28 metals, its plasma frequencies missed the measured ones by 13% in the median and were mostly too high, most of all in the magnets Fe and FeSn, at 1.7 and 2.6 times the measured."}, "notes": ["BoltzTraP2 interpolated the bands from 2566 irreducible k-points. The sums over the Fermi surface are at 300 K, without spin–orbit coupling. The plasma frequency is Drude's, unscreened. All electrons are taken to have one mean free path λ, which isn't calculated. Correlations that make electrons heavier are left out."], "values": {"plasma_frequency_eV": 3.61, "rms_fermi_velocity_1e5_m_per_s": 4.24, "resistivity_times_mean_free_path_1e-16_ohm_m2": 17.6, "lowest_plasma_frequency_eV": 2.69, "highest_plasma_frequency_eV": 4.11, "resistivity_times_mean_free_path_along_best_axis_1e-16_ohm_m2": 14.0, "resistivity_times_mean_free_path_along_worst_axis_1e-16_ohm_m2": 29.7}, "structure": {"cell": {"a": 10.383, "b": 6.032, "c": 14.315, "beta": 104}, "sites": [["Zr", "8f", 0.1117, 0.0812, 0.0849], ["Zr", "8f", 0.2206, 0.0839, 0.4153], ["Nb", "8f", 0.0598, 0.4154, 0.9259], ["C", "4c", 0.25, 0.25, 0], ["C", "8f", 0.0826, 0.2526, 0.5], ["Bi", "4e", 0, 0.903, 0.25], ["Bi", "8f", 0.1606, 0.4216, 0.2495]], "relaxed_in": "r²SCAN", "starting_structure": "a calculated one from the Open Quantum Materials Database"}, "ground_state": {"method": "r²SCAN", "program": "dft", "energy_above_hull_meV_per_atom": 82, "magnetic_order": "none"}, "notes_on_the_results": {"notes": ["The plasma frequency is 4.11 eV at 3° from a, 3.86 along b and 2.69 at 3° from the normal to the ab plane, with a root mean square of 3.61. On their own k-mesh, these sums have 0.50 states per eV and atom at the Fermi level.", "The resistivity times λ is 14.0 × 10⁻¹⁶ Ω m² at 2° from a, 15.3 along b and 29.7 at 2° from the normal to the ab plane, with a harmonic mean of 17.6."]}, "run_times": {"this_property": ["r²SCAN single point with band energies, 12 runs (24 atoms, 120 k-points): from 37 s (bands at 57 k-points) to 3.6 min (bands at 856 k-points) on 16 vCPUs (Intel Xeon), summing to 24 min.", "BoltzTraP2, band interpolation and Boltzmann transport, 5 runs (24 atoms): from 3 s (11 bands, 57 irreducible k-points) to 37 s (12 bands, 2,566 irreducible k-points) on 4 vCPUs (AMD EPYC), summing to 57 s.", "Together these used 6.4 vCPU-hours."]}}